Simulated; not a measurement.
{"formula": "Y3NiHg2In3", "space_group": "P-62m", "property": "relaxed structure and formation energy", "method": {"name": "r²SCAN", "program": "our DFT code", "known_error": "On alloys and other crystals with few anions or none in our tests, it missed measured formation enthalpies by 0.05 eV per atom and volumes by 1.5% on average. Its competing phases and elements may have used any of our builds. Put on one zero, their energies agreed within 0.13 meV per atom in nine of ten, but about one magnetic run in fifty ended in another state."}, "notes": ["A learned potential took the relaxation's first steps, and DFT finished it. No distortion of lower symmetry was looked for, except any that an order of spins or orbitals brings, so the crystal may be unstable against one.", "The values with spin–orbit coupling rest on a further run, with no atom moved. All the others leave it out. In our tests on six compounds, our DFT code and VASP differed by 0.01 eV per atom on average in the coupling's effect on the formation energy.", "The hull is built from a list of measured and predicted phases of these elements, in the same method. Most of those were relaxed by a learned potential and then loosely by DFT, which in a few left the potential's cell as it was.", "In our tests the cohesive energies of 22 transition metals missed by 0.4 eV per atom on average, and a compound carries its elements' errors in proportion.", "The states at the Fermi level are averaged over about 0.1 eV.", "Our list of phases has no other structure of this formula, so none was compared."], "structure": {"cell": {"a": 7.617, "c": 4.093}, "sites": [["Y", "3f", 0.3942, 0, 0], ["Ni", "1a", 0, 0, 0], ["Hg", "2d", "1/3", "2/3", 0.5], ["In", "3g", 0.7627, 0, 0.5]], "relaxed_in": "r²SCAN", "before_relaxation": {"source": "a calculated one from the Alexandria database", "space_group": "P-62m", "cell": {"a": 7.787, "c": 4.014}, "sites": [["Y", "3f", 0.3916, 0, 0], ["Ni", "1a", 0, 0, 0], ["Hg", "2d", "1/3", "2/3", 0.5], ["In", "3g", 0.7606, 0, 0.5]]}}, "values": {"formation_energy_eV_per_atom": -0.61, "energy_above_hull_meV_per_atom": 0, "cohesive_energy_eV_per_atom": 3.4, "band_gap_eV": 0.0, "states_at_fermi_level_per_eV_per_atom": 0.41, "unenhanced_sommerfeld_coefficient_mJ_per_K2_per_mol_of_atoms": 0.97, "density_g_per_cm3": 8.65, "volume_Å3_per_atom": 22.85, "magnetic_order": "none", "formation_energy_with_spin_orbit_eV_per_atom": -0.651, "band_gap_with_spin_orbit_eV": 0.0, "states_at_fermi_level_with_spin_orbit_per_eV_per_atom": 0.41, "dimensions_of_bonding": 3, "is_polar": false, "nearest_neighbours_Å": {"Ni–In": 2.73, "Hg–In": 2.97, "Y–Ni": 3.0}, "neighbours": {"Y": "1 Ni at 3.00 Å, 4 Hg at 3.11 Å and 6 In (4 at 3.32 and 2 at 3.47 Å)", "Ni": "6 In at 2.73 Å and 3 Y at 3.00 Å", "Hg": "3 In at 2.97 Å and 6 Y at 3.11 Å", "In": "2 Ni at 2.73 Å, 2 Hg at 2.97 Å, 2 In at 3.13 Å and 6 Y (4 at 3.32 and 2 at 3.47 Å)"}, "lowest_mixture_of_other_formulas": [{"formula": "YHgIn", "space_group": "P6_3mc", "share_of_atoms": 0.667, "formation_energy_eV_per_atom": -0.613, "structure_is_from": "OQMD"}, {"formula": "Y3Ni2In4", "space_group": "P-6", "share_of_atoms": 0.167, "formation_energy_eV_per_atom": -0.593, "structure_is_by_analogy": true}, {"formula": "Y2Ni2In", "space_group": "Cmmm", "share_of_atoms": 0.093, "formation_energy_eV_per_atom": -0.537, "structure_is_from": "the Materials Project"}, {"formula": "YNi2In", "space_group": "Pmma", "share_of_atoms": 0.074, "formation_energy_eV_per_atom": -0.466, "structure_is_by_analogy": true}], "energy_above_that_mixture_meV_per_atom": -18}, "notes_on_the_results": {"notes": ["The formation energy is relative to hcp Y (ferromagnetic in r²SCAN, unlike the real metal; the moments lower that metal by about 40 meV per Y atom), ferromagnetic fcc Ni, solid Hg and tetragonal In.", "The relaxed crystal is itself among the listed phases, one from Alexandria.", "No lower state came from starting with parallel spins."]}, "run_times": {"relaxation_and_ground_state": ["The learned potential PET-OMat, first guess at the structure, which DFT may not use (9 atoms): 8 s on 4 vCPUs (AMD EPYC).", "Our DFT code, r²SCAN single point, 5 runs (9 atoms): from 12 s (225 k-points, light settings) to 43 s (588 k-points) on 4 vCPUs (Intel Xeon), summing to 2.1 min.", "Our DFT code, r²SCAN relaxation (9 atoms, 225 k-points, 4 steps): 42 s on 4 vCPUs (Intel Xeon).", "Our DFT code, r²SCAN relaxation (9 atoms, 588 k-points, 4 steps): 16 s on 16 vCPUs (Intel Xeon).", "Our DFT code, r²SCAN single point with band energies (9 atoms, 250 k-points, bands at 120 k-points): 6 s on 16 vCPUs (AMD EPYC).", "Our DFT code, r²SCAN single point with density of states (9 atoms, 112 k-points, 896-point k-mesh for the density of states): 33 s on 4 vCPUs (Intel Xeon).", "Our DFT code, r²SCAN+SOC single point with density of states (9 atoms, 112 k-points, 896-point k-mesh for the density of states): 27 s on 16 vCPUs (Intel Xeon).", "Together these used 27 vCPU-minutes."]}}